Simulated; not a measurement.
{"formula": "ZnInGaTe4", "space_group": "I-4", "property": "large polarons", "method": {"name": "r²SCAN+rVV10, by Fröhlich's model and Feynman's solution of it, from the band masses, the Born charges and the vibrations at Γ, with the response to a field in r²SCAN", "program": "dft", "known_error": "In our tests on six simple semiconductors and halides, the electrons' coupling lay within 20% of the value that follows from measurements in five (listed by Devreese, arXiv:cond-mat/0004497) and was half of it in CuCl (whose measured phonon we took from memory), and holes, edges of d or f bands and compounds of Pb, Bi or Po weren't tested."}, "notes": ["Spin–orbit coupling is left out. Where an edge is made of the levels of In or Te, other than s levels, it can change that carrier's mass severalfold, and the other values change with the mass.", "Masses are in electron masses, at the polar phonons' energy from each band edge, and α is the Fröhlich coupling. The model leaves out short-range forces, which can trap a carrier whatever its α.", "Here k is in the reciprocal vectors of the cell that is given.", "The remaining notes are on the crystal's structure and ground state.", "The gap in r²SCAN+rVV10 is typically 20 to 30% too narrow, by our tests.", "With spin–orbit coupling a gap in r²SCAN+rVV10 is usually too narrow, so it needn't be nearer the real one than the gap without."], "caution": "Some of these results are doubtful; see the notes after them.", "structure": {"cell": {"a": 6.017, "c": 12.229}, "sites": [["Zn", "2a", 0, 0, 0], ["In", "2c", 0, 0.5, 0.25], ["Ga", "2b", 0, 0, 0.5], ["Te", "8g", 0.2199, 0.2763, 0.6276]], "relaxed_in": "r²SCAN+rVV10", "starting_structure": "a calculated one, made by putting other elements into a structure from the Materials Project or the Crystallography Open Database and relaxing it with the learned potential PET-OMat"}, "values": {"electron_frohlich_coupling": null, "electron_polaron_binding_meV": null, "electron_polaron_mass_m_e": null, "hole_frohlich_coupling": 0.433, "hole_polaron_binding_meV": 9.6, "hole_polaron_mass_m_e": 0.41, "mean_longitudinal_polar_phonon_meV": 22}, "ground_state": {"method": "r²SCAN+rVV10", "program": "dft", "energy_above_hull_meV_per_atom": 3, "magnetic_order": "none"}, "notes_on_the_results": {"notes": ["ε∞ is 9.03 and ε₀ is 11.8, and 1/ε∞ − 1/ε₀, as a mean over directions, is 0.0262. The longitudinal polar modes that screen most lie between 11 and 27 meV.", "Electrons, at the zone-boundary point k = (0, 0, 1): the conductivity mass is 0.42, and α uses ⟨√m⟩² = 0.46. Summed over the polar modes, α is 0.45, and with a mean phonon of 22 meV the length √(ħ/2mω) is 19.4 Å. The polaron is bound by 10 meV, and its mass is 0.46. By direction and band, the masses run from about 0.31 to 1.1 or more, so one mass stands for them only roughly. None of these numbers for the electrons counts as a value, since in r²SCAN+rVV10 another valley at Γ, or a flat stretch of the band, lies within 0.05 eV of their edge, and the model leaves that out.", "Holes, at Γ: the conductivity mass is 0.38, and α uses ⟨√m⟩² = 0.43, over 2 bands. Summed over the polar modes, α is 0.43, and with a mean phonon of 22 meV the length √(ħ/2mω) is 19.9 Å. The polaron is bound by 9.6 meV, and its mass is 0.41. By direction and band, the masses run from about 0.095 to 2.4 or more, so one mass stands for them only roughly.", "With so narrow a calculated gap, ε∞ and a light band's mass can be far off, and the polarons' values with them."]}, "run_times": {"this_property": ["r²SCAN+rVV10 finite-difference Γ-point phonons with their ground state (7 atoms, 5×5×5 k-mesh): 6 s on one H100 GPU.", "r²SCAN DFPT permittivity and Born charges with their ground state (7 atoms, 5×5×5 k-mesh, 8×8×8 k-mesh for the density and further k-points of its own for the field's response): 2.3 min on 4 vCPUs (AMD EPYC 9R45).", "r²SCAN+rVV10 single point with band energies, 5 runs (7 atoms, 4×4×4 k-mesh): from 8 s (bands at 5 k-points) to 32 s (bands at 49 k-points) on 4 vCPUs (Intel Xeon), summing to 1.9 min.", "Together these used 17 vCPU-minutes and 6 s of an H100."]}}